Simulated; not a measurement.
{"formula": "Co3Ru", "space_group": "P-6m2", "property": "surface energy and work function", "of": {"face": "(1 0 -1 0)", "terminations": ["2 Co, with CoRu at 0.74 Å beneath it as cut", "CoRu, with 2 Co at 0.74 Å beneath it as cut"]}, "method": {"name": "r²SCAN on a slab", "program": "dft", "known_error": "In our r²SCAN tests on four faces of Fe and Ni, work functions were 0.25 to 1.0 eV too low, and Fe's mean surface energy matched measurement; other magnets' are untested."}, "notes": ["The slab was started in the crystal's magnetic order, and no other was tried at the face.", "The surface stress is rough: in our test on one face of a metal, it went from 0.8 to 1.9 N/m with the mesh and the thickness.", "The moments are sizes, for each element's outermost atoms, however deep those lie. Each is within a sphere whose radius is about 0.4 of its atom's shortest bond, so a change in that bond at the face changes the value by that alone.", "The cut breaks 38.5 Co–Co (2.46 to 2.57 Å), 9.6 Co–Ru (2.55 Å) and 9.6 Ru–Ru (2.57 Å) bonds per nm², for the two new faces together.", "The slab's two sides differ, so its energy and stress are their means, and any pair of numbers is in the order of the terminations.", "The slab is bare and stoichiometric. A learned potential (PET-OMat) chose its cut and starting positions, from which r²SCAN relaxed it, with its middle held. A reconstruction may have been missed, and no other thickness was tried.", "The remaining notes are on the crystal's structure and ground state.", "r²SCAN puts the magnetic metals Cr, Fe and Co too low in energy beside many of their compounds, so one that has been made can seem unstable, most of all where that element is among its competing phases.", "r²SCAN can give a metal moments that are too large, or that the real one lacks, and can choose the wrong order."], "caution": "The crystal's structure or ground state is in some doubt; see the notes after the results.", "values": {"mean_surface_energy_J_per_m2": 2.26, "work_function_eV": [4.83, 4.56], "mean_tensile_surface_stress_averaged_over_directions_N_per_m": 0.9, "outer_atoms_move_out_from_slab_middle_A": [{"Co": -0.2}, {"Co": -0.3, "Ru": 0.06}], "moment_within_spheres_of_topmost_atoms_μB": [{"Co": 2.05}, {"Co": 2.08}], "their_moment_within_spheres_in_the_crystal_μB": [{"Co": 1.87}, {"Co": 1.94}]}, "structure": {"cell": {"a": 2.574, "c": 8.062}, "sites": [["Co", "1a", 0, 0, 0], ["Co", "2h", "1/3", "2/3", 0.2428], ["Ru", "1b", 0, 0, 0.5]], "relaxed_in": "r²SCAN", "starting_structure": "an ordered model of a disordered alloy, made by putting other elements into a structure from the Materials Project or the Crystallography Open Database and relaxing it with the learned potential PET-OMat", "slab": {"atoms": 40, "thickness_A": 11.1, "surface_cell": {"a": 2.57, "b": 16.12, "gamma": 90.0}}}, "ground_state": {"method": "r²SCAN", "program": "dft", "energy_above_hull_meV_per_atom": 150, "magnetic_order": "antiferromagnetic"}, "notes_on_the_results": {"notes": ["The remaining notes are on the crystal's structure and ground state.", "Another structure of this formula, one built by analogy with a form of RuIr₃, in space group I4/mmm, lies 11 meV per atom below the crystal."]}, "run_times": {"this_property": ["The learned potential PET-OMat, first guess at the structure, which DFT may not use (8 atoms): 9 s on 4 vCPUs (AMD EPYC).", "The learned potential PET-OMat, screening and relaxations of candidate slabs, 3 runs (at most 96 atoms): from 50 s (1 face) to 1.7 min (13 faces) on 16 vCPUs, summing to 3.6 min.", "r²SCAN relaxation in a fixed cell, 4 runs (spin-polarised, cell with vacuum): from 18 s (8 atoms, 196 k-points, 6 steps) to 5.2 min (40 atoms, 42 k-points, 5 steps) on 16 vCPUs (AMD EPYC), summing to 11 min.", "r²SCAN single point, 3 runs (8 atoms, spin-polarised): from 55 s (441 k-points, cell with vacuum) to 5.0 min (2,520 k-points) on 4 vCPUs (Intel Xeon), summing to 6.9 min.", "r²SCAN single point, 4 runs (spin-polarised): from 89 s (8 atoms, 2,604 k-points) to 4.2 min (40 atoms, 84 k-points, cell with vacuum) on 16 vCPUs (AMD EPYC), summing to 11 min.", "Together these used 7.2 vCPU-hours.", "These runs were for 4 cuts of its faces together."]}}